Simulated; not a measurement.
{"formula": "CaLaFeO4", "space_group": "I4mm", "property": "orbital make-up of the electronic states", "method": {"name": "r²SCAN+U (U = 2.5 eV on Fe), with Löwdin's projections of the states", "program": "our DFT code", "known_error": "In our tests on eleven compounds of Cr to Ni, VASP's U, which acts on other orbitals than our DFT code's, gave the d states 1 to 9 points more of the valence edge, in one made the lowest empty state another band's, and moved the d states' centre up by up to 0.4 eV and the anion's p down by up to 0.6 in the five where those were compared, while another choice of orbitals often changes a share by 10 to 60% of itself."}, "notes": ["Our DFT code projects the states on free atoms' orbitals, made orthogonal by Löwdin's method, and our own script averages over energy, so counts and shares are approximate.", "A shell's centre is the mean energy of the middle 80% of its filled states, over all its element's atoms, and its marks are the means around their 10% and 90% points. Its count includes its share of the bonds, so a formally empty shell has one too.", "What a shell has below the lowest energy that is counted, as in the 2s bands of N, O and F, is left out, so its count can be short.", "Energies are from the valence-band top, and states are counted down to −12 eV. A shell may have gaps between its marks, so its centre is a mean and needn't be a level. Weight in a distant band can pull a mark far out, and the centre too.", "The U lowers the filled states of the shell that it acts on and raises the empty ones, so these figures depend on its size.", "The shares of the highest filled and the lowest empty state are means over any states that are degenerate with them. Those within 0.3 eV can differ, since a flatter band nearby can outweigh that state.", "The rest of the states lies in shells that aren't named, such as most elements' outer s, or in no orbital, as between the atoms. Most metals' empty p shells aren't projected on, so their neighbours' counts and shares take in part of that weight.", "The empty d shell of Ca is projected on for the shares, and not for the counts.", "The d shells of Ca and La are wide enough to take in part of the neighbours' states, so their weight in the filled states can be too high.", "The f shell of La is empty in the free atom, so its count is mixed in from other states, and its weight in the filled states depends much on the projection.", "r²SCAN puts the empty f levels of La too low, so their share of the lowest empty states can be too high.", "The remaining notes are on the crystal's structure and ground state.", "In our tests on oxides, the gap in r²SCAN with a U missed measured ones by 0.5 eV on average, and was about as often too wide as too narrow.", "r²SCAN+U can choose the wrong magnetic order, or give one to a crystal that really has none."], "structure": {"cell": {"a": 3.84, "c": 12.389}, "sites": [["Ca", "2a", 0, 0, 0], ["La", "2a", 0, 0, 0.2845], ["Fe", "2a", 0, 0, 0.6307], ["O", "2a", 0, 0, 0.4708], ["O", "2a", 0, 0, 0.8172], ["O", "4b", 0, 0.5, 0.144]], "relaxed_in": "r²SCAN+U (U = 2.5 eV on Fe)", "starting_structure": "a calculated one from the Alexandria database"}, "values": {"filled_shells": {"La 5d": {"electrons_per_atom": 1.2, "centre_eV": -2.93, "lower_mark_eV": -5.0, "upper_mark_eV": -1.7}, "La 4f": {"electrons_per_atom": 0.2, "centre_eV": -2.13, "lower_mark_eV": -4.2, "upper_mark_eV": -1.1}, "Fe 3d": {"electrons_per_atom": 5.7, "centre_eV": -5.52, "lower_mark_eV": -6.9, "upper_mark_eV": -1.5}, "O 2p": {"electrons_per_atom": 5.1, "centre_eV": -2.55, "lower_mark_eV": -5.2, "upper_mark_eV": -1.1}}, "shares_within_0.3_eV_of_the_valence_band_top_percent": {"O 2p": 69, "Fe 3d": 26, "the rest": 4}, "shares_within_0.3_eV_of_the_conduction_band_bottom_percent": {"Fe 3d": 84, "O 2p": 9, "La 5d": 3, "La 4f": 2, "Ca 3d": 2, "the rest": 1}, "shares_of_the_highest_filled_state_percent": {"O 2p": 71, "Fe 3d": 26, "the rest": 3}, "shares_of_the_lowest_empty_state_percent": {"Fe 3d": 77, "O 2p": 8, "La 5d": 7, "Ca 3d": 4, "La 4f": 3, "the rest": 1}}, "ground_state": {"method": "r²SCAN+U", "program": "our DFT code", "energy_above_hull_meV_per_atom": 61, "magnetic_order": "antiferromagnetic"}, "run_times": {"this_property": ["Our DFT code, r²SCAN+U single point with density of states, 2 runs (14 atoms, 5×5×5 k-mesh, 1,210-point k-mesh for the density of states, spin-polarised): 44 s each on 16 vCPUs (AMD EPYC).", "Of these, the runs added for the analysis of the shells (methods run: r²SCAN+U) used 12 vCPU-minutes.", "Of these, the runs added for the analysis of the band edges (methods run: r²SCAN+U) used 12 vCPU-minutes.", "A calculation may also rest on runs that weren't added for it."]}}